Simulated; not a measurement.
{"formula": "Np(P2S6)2", "space_group": "I4_1/a", "property": "Mössbauer parameters", "of": {"nucleus": "237Np"}, "method": {"name": "r²SCAN", "program": "dft", "known_error": "In our tests its isomer shifts missed 6 measured ones by 6 mm/s on average, of a range of 92."}, "notes": ["The parameters are for atoms at rest. They are calculated with harder PAW data than usual. Velocities are for the γ ray of 59.54 keV. The coupling is eQVzz, for the ground level's tabulated quadrupole moment Q of +3886 mb (Stone, IAEA, INDC(NDS)-0833, 2021).", "The isomer shift is against NpAl₂, from the density at the nucleus by a straight line that is fitted to the measured shifts of 6 sites. So few sites, of which only one is in a metal, make the known error itself unsure. The one of Np(VI) was missed by 16 mm/s when it was left out of the fit. We haven't compared this nucleus's calculated couplings with measured ones.", "Spin–orbit coupling is left out, which can move the gradients at and beside Np. In our tests it moved some heavy elements' by next to nothing, and Bi's in Bi₂Se₃ by over half.", "The gradients are those of the magnetic state, whose order, uneven filling of the orbitals or slight distortion can give a site a gradient or an asymmetry that the structure's symmetry forbids.", "The remaining notes are on the crystal's structure and ground state.", "A partly filled 5f shell has several states in r²SCAN, and a calculation can end in one that is up to 0.1 eV per atom above the lowest, with another gap and another ranking of the magnetic orders.", "The ground state's moments on neptunium are the spins alone, without the orbital moments that spin–orbit coupling brings. The real moments on neptunium, and their order, may be quite different, or they may vanish.", "r²SCAN puts the filled 5f levels of neptunium too high and the empty ones too low, so the real gap may be much wider than r²SCAN's.", "With spin–orbit coupling a gap in r²SCAN is usually too narrow, so it needn't be nearer the real one than the gap without.", "r²SCAN can choose the wrong magnetic order, or give one to a crystal that really has none."], "caution": "The crystal's structure or ground state is in some doubt; see the notes after the results.", "structure": {"origin_choice": 2, "cell": {"a": 13.167, "c": 9.862}, "sites": [["Np", "4a", 0, 0.25, 0.125], ["P", "16f", 0.0063, 0.0662, 0.3807], ["S", "16f", 0.0635, 0.4194, 0.5745], ["S", "16f", 0.0833, 0.3665, 0.9034], ["S", "16f", 0.0919, 0.4282, 0.2267]], "relaxed_in": "r²SCAN", "starting_structure": "a measured one from the Crystallography Open Database"}, "values": {"sites": {"Np": {"isomer_shift_mm_per_s": 3, "quadrupole_coupling_mm_per_s": null}}}, "ground_state": {"method": "r²SCAN", "program": "dft", "energy_above_hull_meV_per_atom": 0, "magnetic_order": "ferromagnetic", "kind_of_order_is_decided_in_this_method": false}, "notes_on_the_results": {"notes": ["At Np the calculation gives a quadrupole coupling eQVzz of −4.45 mm/s, from Vzz = −2.27 along c and η = 0, with Vzz in 10²¹ V/m².", "No quadrupole coupling is given as a value, since the f shell may be partly filled, and this calculation can't be relied on for which of its orbitals are filled.", "No hyperfine field is given, since at Np it usually comes mostly from the 5f electrons' orbital moment, which needs spin–orbit coupling.", "The remaining notes are on the crystal's structure and ground state.", "Its volume ends 6% larger than in the measured structure from which it began, which is beyond the usual error.", "The magnetic order is undecided, since the lowest states are too close to rank with confidence. The spins lie 7.0 Å or more apart and hardly couple, so they would be paramagnetic at all but the lowest temperatures."]}, "run_times": {"this_property": ["r²SCAN single point with electric field gradients (34 atoms, 45 k-points, spin-polarised, 800 eV cutoff): 2.7 min on 16 vCPUs (AMD EPYC)."]}}